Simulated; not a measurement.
{"material": "amorphous B₅₅Mg₂₉Ca₁₆ oxide", "family": "silicate glasses and oxynitrides", "design": {"base": "B", "second": "Mg", "second_percent": 29, "third": "Ca", "third_percent": 16, "fourth": null, "fourth_percent": 0, "nitrogen": 0}, "nominal_atomic_percent": {"B": 24.18, "Ca": 7.03, "Mg": 12.75, "O": 56.04}, "method": "One cell of this glass, which learned potentials quenched from the melt and DFT then relaxed. One cell's values scatter about the glass's. Springs kept the hot anions from pairing. So fast a quench leaves more disorder than a real glass has, and the composition may really crystallise or unmix. VASP then calculated the cells in r²SCAN+rVV10 at one k-point, without spin. A cell counts as relaxed if no force is over 0.15 eV/Å. A learned potential proposes how the ions follow a strain or a field, and directions in which it slides are pinned. That can leave one cell's modulus a fifth too high. The moduli are Voigt's averages, an upper bound. Neighbours are counted within 1.32 times the cation's usual distance to its three nearest anions, and their means are over the cations. The mean bond length averages each kind of bond's median. The formation energy is from the elements' crystals and molecules, whose runs had their own cutoff and k-meshes, with no correction. The electrons' responses are plain r²SCAN's. The spectrum is of independent electrons on a finer mesh, with the empty bands raised by HSE06's shift. Tauc's line is fitted where α is 30,000 to 200,000 per cm, and no gap is given where it ends well below the cells' lowest transitions. The index is at 633 nm, from ε∞ in a finite field, with that spectrum's dispersion.", "check_against_measurements": {"summary": "Against measurements on dense films and bulk glasses of oxides and oxynitrides, this method's mean error, and its root-mean-square error in a change, were: density 1% low and 5% (45 cases); Young's modulus 18% low and 21% (29 cases); index 1% high and 3% (34 cases); dielectric constant κ 3% low and 37% (76 cases); Tauc gap 13% low and 23% (31 cases, and 1 with no value). Over amorphous materials of all sorts, they were 1% high and 2% for 50 bond lengths, and 1% high and 13% for 53 coordination numbers. No formation energy or thermal conductivity was compared.", "properties": {"density": {"bar": "met", "least_change_taken_as_resolved": "12%"}, "Young's modulus": {"bar": "missed, with an error in a change of 21% (23% among films), against a bar of 11% and 64% for predicting no change", "least_change_taken_as_resolved": "26%"}, "refractive index": {"bar": "missed, with an error in a change of 4.1% among films, against a bar of 3.5% and 19% for predicting no change", "least_change_taken_as_resolved": "7%"}, "dielectric constant κ": {"bar": "missed, with an error in a change of 37% (45% among films), against a bar of 15% and 90% for predicting no change", "least_change_taken_as_resolved": "57%"}, "Tauc gap": {"bar": "missed, with an error in a change of 23%, against a bar of 9% and 39% for predicting no change", "least_change_taken_as_resolved": "26%"}, "mean bond length": {"bar": "missed, with an error in a change of 2.7% among films, against a bar of 2% and 22% for predicting no change", "least_change_taken_as_resolved": "4%"}, "mean coordination number": {"bar": "missed, with an error in a change of 13% (15% among films), against a bar of 10% and 69% for predicting no change", "least_change_taken_as_resolved": "17%"}}}, "atoms_in_the_cell": {"B": 24, "Ca": 7, "Mg": 13, "O": 56}, "density_g_per_cm3": 2.58, "youngs_modulus_gpa": 75.612, "mean_coordination": 4.227, "mean_bond_length_angstrom": 1.861, "formation_energy_ev_per_atom": -2.842, "static_dielectric_constant": 6.815, "refractive_index": 1.6, "tauc_gap_ev": 6.724, "bulk_modulus_gpa": 70.109, "shear_modulus_gpa": 28.636, "electronic_dielectric_constant": 2.526, "hse06_gap_between_levels_at_gamma_ev": 6.049, "failures": [], "structure_from_the_learned_potential": {"cubic_cell_side_angstrom": 10.443, "positions_angstrom": {"B": [[6.686, 3.303, 8.536], [9.72, 6.799, 0.856], [3.602, 2.842, 3.803], [4.509, 2.871, 9.245], [8.491, 1.299, 4.225], [2.864, 4.893, 5.004], [2.248, 10.106, 0.723], [8.358, 4.425, 7.173], [4.269, 0.348, 6.602], [7.674, 0.486, 9.658], [0.612, 3.391, 10.247], [4.462, 9.565, 1.977], [5.734, 6.548, 8.229], [10.257, 9.051, 0.846], [6.935, 7.495, 4.452], [9.692, 1.87, 8.968], [2.362, 7.214, 4.416], [10.023, 8.142, 6.309], [4.374, 5.322, 1.866], [8.992, 3.713, 3.476], [3.283, 7.104, 8.873], [2.015, 1.066, 2.663], [0.484, 3.57, 7.811], [2.745, 0.13, 8.656]], "Ca": [[10.127, 8.948, 3.868], [6.309, 4.145, 5.292], [7.612, 10.012, 6.846], [6.531, 2.842, 1.391], [0.877, 0.818, 5.999], [7.409, 9.829, 2.096], [0.657, 8.521, 8.616]], "Mg": [[4.905, 6.82, 5.889], [2.968, 9.531, 4.212], [8.093, 6.731, 6.66], [1.242, 4.966, 2.4], [5.488, 0.859, 4.394], [5.28, 7.48, 0.344], [7.837, 5.522, 9.743], [5.103, 0.159, 9.78], [2.244, 7.481, 1.424], [2.613, 4.877, 7.801], [10.386, 5.245, 5.291], [3.145, 2.893, 0.872], [7.287, 5.982, 2.564]], "O": [[10.076, 2.403, 10.16], [2.679, 3.821, 4.159], [1.847, 0.908, 1.287], [0.594, 9.006, 6.096], [3.108, 9.355, 1.72], [5.5, 6.127, 1.666], [7.725, 4.067, 3.06], [1.451, 0.377, 3.656], [9.66, 9.69, 1.821], [4.826, 2.687, 4.298], [4.423, 7.017, 7.997], [1.529, 0.205, 8.163], [5.576, 0.379, 6.254], [4.533, 3.972, 1.785], [6.814, 10.119, 8.995], [1.698, 7.946, 3.493], [1.3, 3.654, 0.909], [8.822, 5.295, 8.095], [3.774, 5.024, 5.973], [1.145, 9.173, 0.421], [3.057, 10.275, 9.978], [9.246, 2.441, 4.014], [3.979, 0.251, 7.991], [9.739, 7.119, 5.435], [6.39, 6.792, 9.372], [7.521, 3.332, 7.417], [3.448, 7.431, 10.161], [7.454, 0.964, 0.448], [3.265, 0.393, 5.693], [3.474, 3.719, 9.199], [6.874, 8.143, 5.656], [5.379, 9.346, 0.983], [7.027, 3.762, 9.753], [3.072, 1.977, 2.835], [10.196, 2.388, 7.761], [8.815, 0.84, 8.846], [9.609, 8.029, 0.104], [3.121, 5.853, 2.102], [8.584, 6.061, 0.982], [6.258, 6.271, 4.39], [6.269, 5.936, 7.149], [1.901, 5.892, 4.697], [4.671, 2.017, 10.32], [7.27, 1.124, 3.599], [7.658, 7.876, 3.343], [5.449, 2.814, 8.216], [9.182, 8.273, 7.406], [0.871, 4.063, 9.043], [8.522, 4.724, 5.858], [3.448, 7.741, 5.017], [4.791, 9.911, 3.234], [10.065, 4.561, 3.473], [0.993, 4.155, 6.716], [0.486, 6.52, 1.365], [2.116, 6.761, 8.293], [9.027, 0.348, 5.057]]}}, "structure_relaxed_by_dft": {"cubic_cell_side_angstrom": 10.409, "positions_angstrom": {"B": [[6.657, 3.266, 8.487], [9.686, 6.762, 0.86], [3.59, 2.835, 3.776], [4.486, 2.854, 9.215], [8.476, 1.292, 4.21], [2.85, 4.877, 5.001], [2.226, 10.078, 0.72], [8.345, 4.377, 7.133], [4.258, 0.363, 6.579], [7.65, 0.465, 9.626], [0.61, 3.396, 10.224], [4.453, 9.537, 1.972], [5.733, 6.521, 8.197], [10.208, 9.019, 0.841], [6.915, 7.475, 4.438], [9.662, 1.86, 8.941], [2.355, 7.199, 4.4], [9.99, 8.118, 6.291], [4.366, 5.308, 1.881], [8.971, 3.699, 3.473], [3.283, 7.099, 8.846], [1.975, 1.074, 2.646], [0.473, 3.579, 7.785], [2.722, 0.156, 8.626]], "Ca": [[10.074, 8.906, 3.852], [6.285, 4.126, 5.266], [7.588, 9.978, 6.83], [6.519, 2.82, 1.4], [0.863, 0.848, 5.957], [7.373, 9.792, 2.094], [0.645, 8.522, 8.579]], "Mg": [[4.895, 6.806, 5.868], [2.949, 9.509, 4.189], [8.081, 6.691, 6.643], [1.252, 4.957, 2.408], [5.484, 0.86, 4.382], [5.292, 7.444, 0.347], [7.82, 5.469, 9.711], [5.076, 0.15, 9.739], [2.236, 7.466, 1.418], [2.598, 4.871, 7.793], [10.365, 5.233, 5.264], [3.135, 2.887, 0.863], [7.283, 5.951, 2.568]], "O": [[10.044, 2.4, 10.133], [2.664, 3.809, 4.146], [1.805, 0.915, 1.269], [0.591, 8.992, 6.083], [3.09, 9.348, 1.735], [5.503, 6.098, 1.671], [7.697, 4.037, 3.056], [1.42, 0.388, 3.648], [9.613, 9.663, 1.815], [4.812, 2.675, 4.281], [4.425, 7.011, 7.964], [1.504, 0.241, 8.135], [5.569, 0.393, 6.238], [4.51, 3.952, 1.808], [6.783, 10.07, 8.961], [1.682, 7.936, 3.484], [1.302, 3.656, 0.922], [8.812, 5.243, 8.067], [3.765, 5.011, 5.967], [1.135, 9.128, 0.422], [3.038, 10.242, 9.944], [9.243, 2.431, 4.02], [3.96, 0.274, 7.966], [9.707, 7.095, 5.414], [6.394, 6.756, 9.343], [7.492, 3.29, 7.364], [3.457, 7.407, 10.141], [7.427, 0.949, 0.45], [3.252, 0.4, 5.666], [3.449, 3.706, 9.181], [6.842, 8.117, 5.647], [5.365, 9.313, 0.968], [6.999, 3.719, 9.709], [3.053, 1.967, 2.816], [10.15, 2.395, 7.732], [8.8, 0.812, 8.819], [9.553, 7.994, 0.105], [3.121, 5.858, 2.125], [8.561, 6.009, 0.983], [6.243, 6.244, 4.37], [6.261, 5.898, 7.115], [1.889, 5.88, 4.691], [4.659, 2.002, 10.298], [7.255, 1.132, 3.572], [7.656, 7.853, 3.335], [5.413, 2.792, 8.171], [9.144, 8.24, 7.39], [0.865, 4.076, 9.018], [8.505, 4.699, 5.821], [3.451, 7.727, 4.99], [4.804, 9.878, 3.227], [10.036, 4.559, 3.455], [0.998, 4.153, 6.685], [0.489, 6.506, 1.378], [2.109, 6.765, 8.265], [8.992, 0.327, 5.039]]}}, "run_times": ["melt and quench on the learned potential PET-MAD-S 1.6 (with VASP's single points, to correct its pressure), 6 runs (98 to 100 atoms): 5,791 to 6,666 s each on 4 vCPUs (AMD EPYC).", "r²SCAN+rVV10 relaxation in VASP, 6 runs (98 to 100 atoms): 277 to 809 s each on 16 vCPUs (AMD EPYC).", "r²SCAN response to a field in VASP, 4 runs (98 to 100 atoms): 579 to 1,231 s each on 16 vCPUs (AMD EPYC, Intel Xeon).", "r²SCAN+rVV10 force constants in VASP, 4 runs (98 to 100 atoms): 622 to 729 s each on 16 vCPUs (AMD EPYC).", "r²SCAN+rVV10 elastic constants in VASP, 6 runs (98 to 100 atoms): 655 to 1,081 s each on 16 vCPUs (AMD EPYC).", "HSE06 levels in VASP, 4 runs (98 to 100 atoms): 110 to 197 s each on 16 vCPUs (AMD EPYC, Intel Xeon).", "r²SCAN optical spectrum in VASP, 4 runs (98 to 100 atoms): 312 to 647 s each on 16 vCPUs (AMD EPYC, Intel Xeon)."]}